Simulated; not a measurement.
{"formula": "ScNiRhAu", "space_group": "Pmmm", "property": "magnetocrystalline anisotropy and orbital moments", "method": {"name": "r²SCAN with spin–orbit coupling, in the projected form, by second variation, summed by tetrahedra", "program": "dft", "known_error": "On 20 ferromagnetic metals in our tests, given their measured structures and orders, it had the measured easy direction for 16 and the anisotropy constant within a factor of two for 10, but another order can reverse its sign. r²SCAN has no unique form for spins that can tilt. On 60 random magnets with small cells, in the DFT code but with smearing, older PAW data and coarser k-meshes, the spin–orbit part in its multicollinear form, which we trust less, differed from the projected form's by a median of 21%, and had the other sign for 6. In the projected form, second variation came within 10% of self-consistent runs for 56 of the 58 of those that had both."}, "notes": ["The anisotropy is for 0 K, and includes the dipolar energy. We haven't tested the orbital moments against measurements.", "The remaining notes are on the crystal's structure and ground state.", "r²SCAN can give a metal moments that are too large, or that the real one lacks, and can choose the wrong order."], "caution": "Some of these results are doubtful; see the notes after them.", "structure": {"cell": {"a": 3.779, "b": 3.829, "c": 4.12}, "sites": [["Sc", "1a", 0, 0, 0], ["Ni", "1d", 0.5, 0, 0.5], ["Rh", "1f", 0.5, 0.5, 0], ["Au", "1g", 0, 0.5, 0.5]], "relaxed_in": "r²SCAN", "starting_structure": "a calculated one from the Alexandria database"}, "values": {"anisotropy_constant_MJ_per_m3": 0.093, "anisotropy_energy_meV_per_magnetic_atom": 0.035, "easy_axis": "b", "hard_axis": "a", "direction_is_clear_of_the_k_point_error": false, "spin_magnetisation_T": 0.11, "orbital_moments_μB": {"spins along b": {"Ni": 0.035, "Rh": 0.009, "Au": 0.019}, "spins along c": {"Ni": 0.032, "Rh": 0.016, "Au": 0.018}}}, "ground_state": {"method": "r²SCAN", "program": "dft", "energy_above_hull_meV_per_atom": 23, "magnetic_order": "ferromagnetic"}, "notes_on_the_results": {"notes": ["Spin–orbit coupling is added to the collinear state by second variation. In r²SCAN the spin moments within atomic spheres are Sc −0.07, Ni 0.53, Rh 0.22, Au 0.04 μB.", "The easiest direction comes out as b. Spins along c cost 0.0347 meV per magnetic atom more, and along a, the hardest, 0.2199. The barrier between the first two is K = 0.093 MJ/m³, to within about 0.052 from the k-points and how they are summed. K is too near its error, so which direction is easier isn't settled.", "In meV per magnetic atom, the energy along c less that along b is made of +0.0135 from spin–orbit coupling in second variation with smearing, +0.0208 from removing the smearing and +0.0004 from the dipolar fields between the atoms (without a sample's shape). Half the change in each element's spin–orbit energy is Sc −0.0011, Ni +0.1557, Rh −0.0057, Au −0.1357. That splits what two elements cause together equally between them, and would add up to the first part if second order were exact. The shares leave out what removing the smearing adds, so they are at best a rough guide to which element causes the anisotropy.", "Orbital moments are means over a site's atoms, projected on orthogonalised (Löwdin) atomic orbitals, in second variation, and positive where parallel to the atom's spin.", "The anisotropy field 2|K|/M would be 2.05 T and the hardness 3.00, but no field, magnetic hardness or energy product is given as a value, since K's sign isn't settled.", "The elements' parts nearly cancel, so second variation may be far off a self-consistent result.", "The dipolar part is summed over the spin density of the run without spin–orbit coupling. It leaves out each atom's field on itself, taking an atom to be all the points that lie nearest to it. With touching spheres as the atoms, it would be +0.0005 meV per magnetic atom, in place of +0.0004.", "In its projected form, r²SCAN sees the spin density only along the direction that is being tested, so a tilt of the spins away from that direction has no exchange field.", "The finest k-mesh has 5,488 points. The directions' energies are summed on it by tetrahedra, which have no smearing but converge more slowly with the k-mesh. The density, the spin and orbital moments and the elements' shares have a Gaussian smearing of 0.1 eV. The PAW data and the cutoff, of 528 eV, are the defaults of the DFT code."]}, "run_times": {"this_property": ["r²SCAN single point (4 atoms, 686 k-points, spin-polarised): 50 s on 4 vCPUs (Intel Xeon).", "NumPy and SciPy, dipolar sum over the spin density: 2 s on 4 vCPUs (Intel Xeon).", "r²SCAN single point with force-theorem magnetic anisotropy, continued from the converged state (4 atoms, 686 k-points, 5,488-point k-mesh for the non-self-consistent bands, spin-polarised): 5.8 min on 4 vCPUs (Intel Xeon).", "Together these used 27 vCPU-minutes."]}}